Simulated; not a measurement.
{"formula": "CoNiSi4", "space_group": "R-3m", "property": "orbital make-up of the electronic states", "method": {"name": "r²SCAN, with Löwdin's projections of the states", "program": "our DFT code", "known_error": "In our tests on 61 crystals, our DFT code and VASP agreed within 0.05 eV on a centre and 1 point on a share nine times in ten, but another choice of orbitals often changes a share by 10 to 60% of itself, and typically moves a centre by 0.1 eV, or by 0.3 for an early metal's d and 0.7 for a metal's p."}, "notes": ["Our DFT code projects the states on free atoms' orbitals, made orthogonal by Löwdin's method, and our own script averages over energy, so counts and shares are approximate.", "A shell's centre is the mean energy of the middle 80% of its filled states, over all its element's atoms, and its marks are the means around their 10% and 90% points. Its count includes its share of the bonds, so a formally empty shell has one too.", "Energies are from the Fermi level, and states are counted down to −12 eV, or −17 for Si 3p. A shell may have gaps between its marks, so its centre is a mean and needn't be a level. Weight in a distant band can pull a mark far out, and the centre too.", "Densities of states are of both spins, and are converged to about 5%, except beside narrow peaks and in dips. Those at the Fermi level are averaged over about 0.1 eV, so beside a steep edge they take in its tail.", "The rest of the states lies in shells that aren't named, such as most elements' outer s, or in no orbital, as between the atoms. Most metals' empty p shells aren't projected on, so their neighbours' counts and shares take in part of that weight."], "structure": {"cell": {"a": 3.772, "c": 18.473}, "sites": [["Co", "3a", 0, 0, 0], ["Ni", "3b", 0, 0, 0.5], ["Si", "6c", 0, 0, 0.1232], ["Si", "6c", 0, 0, 0.373]], "relaxed_in": "r²SCAN", "starting_structure": "a calculated one from the Materials Project"}, "values": {"filled_shells": {"Co 3d": {"electrons_per_atom": 8.1, "centre_eV": -2.61, "lower_mark_eV": -5.1, "upper_mark_eV": -1.1}, "Ni 3d": {"electrons_per_atom": 8.9, "centre_eV": -3.53, "lower_mark_eV": -5.5, "upper_mark_eV": -2.1}, "Si 3p": {"electrons_per_atom": 2.8, "centre_eV": -4.94, "lower_mark_eV": -9.9, "upper_mark_eV": -1.2}}, "states_at_the_fermi_level_per_eV_per_atom": 0.17, "mean_states_per_eV_per_atom_in_ranges_from_the_fermi_level": {"−1.5 to 0 eV": 0.41, "−0.3 to 0 eV": 0.19, "0 to 0.3 eV": 0.15, "0 to 1.5 eV": 0.2}, "shares_at_the_fermi_level_percent": {"Si 3p": 48, "Co 3d": 22, "Ni 3d": 10, "the rest": 20}, "states_at_the_fermi_level_per_eV_per_atom_of_its_element": {"Co 3d": 0.23, "Ni 3d": 0.1, "Si 3p": 0.12}}, "ground_state": {"method": "r²SCAN", "program": "our DFT code", "energy_above_hull_meV_per_atom": 0, "magnetic_order": "none"}, "notes_on_the_results": {"notes": ["Within 1.5 eV of the Fermi level the density of states, per eV and atom and averaged over about 0.1 eV, is highest (0.70) at the lower end of that range. Within 1.5 eV of the Fermi level it is lowest (0.098) at +0.70 eV."]}, "run_times": {"this_property": ["Our DFT code, r²SCAN single point with density of states (6 atoms, 11×11×11 k-mesh, 20×20×20 k-mesh for the density of states): 12 s on 16 vCPUs (AMD EPYC)."]}}